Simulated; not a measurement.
{"formula": "Na2W2O7", "space_group": "Cmc2_1", "property": "piezoelectric response", "method": {"name": "r²SCAN, from the Berry phases and stresses of strained cells, the Born charges and the vibrations at Γ, at 0 K", "program": "dft", "known_error": "In our tests of r²SCAN on three crystals like wurtzite, d₃₃ was 2 to 20% from the measured one, and a soft crystal's coefficients, or those whose electrons' and atoms' parts largely cancel, can be much further off."}, "notes": ["The coefficients are the independent ones of one domain, in Voigt's notation, with x along a and y in the plane of a and b. e is for a held strain, and d for a free crystal. Both change sign in the inverted crystal.", "The values leave out spin–orbit coupling.", "The remaining notes are on the crystal's structure and ground state.", "A real form can lie above another if it is made at high pressure or temperature. DFT can also misrank two forms, as r²SCAN puts rutile above anatase, and hcp Co above bcc.", "The gap in r²SCAN is typically 20 to 30% too narrow, by our tests."], "caution": "Some of these results are doubtful; see the notes after them.", "values": {"largest_longitudinal_e_C_per_m2": 2.17, "largest_longitudinal_d_pC_per_N": null, "largest_shear_d_pC_per_N": null, "size_of_hydrostatic_d_pC_per_N": 12.3, "largest_longitudinal_g_mV_m_per_N": null, "largest_thickness_coupling_k2_percent": 9.3, "largest_shear_thickness_coupling_k2_percent": null, "largest_clamped_film_e31f_C_per_m2": 2.34, "largest_harvesting_figure_GPa": null, "e_C_per_m2": {"e15": -1.23, "e24": 1.11, "e31": 1.28, "e32": -0.35, "e33": -2.17}, "d_pC_per_N": null, "elastic_constants_GPa": {"C11": 375, "C12": 42.6, "C13": 72.0, "C22": 109, "C23": 27.3, "C33": 148, "C44": 14.9, "C55": 68.9, "C66": 47.4}}, "structure": {"cell": {"a": 3.797, "b": 26.664, "c": 5.458}, "sites": [["Na", "4a", 0, 0.0505, 0], ["Na", "4a", 0, 0.2149, 0.4523], ["W", "4a", 0, 0.3405, 0.478], ["W", "4a", 0, 0.4447, 1.0033], ["O", "4a", 0, 0.0476, 0.526], ["O", "4a", 0, 0.147, 1.0024], ["O", "4a", 0, 0.29, 0.6891], ["O", "4a", 0, 0.3064, 0.206], ["O", "4a", 0, 0.3915, 0.809], ["O", "4a", 0, 0.4101, 0.3057], ["O", "4a", 0, 0.4911, 0.7428]], "relaxed_in": "r²SCAN", "starting_structure": "a calculated one from the Materials Project"}, "ground_state": {"method": "r²SCAN", "program": "dft", "energy_above_hull_meV_per_atom": 9, "magnetic_order": "none"}, "notes_on_the_results": {"notes": ["Strain coefficients, for a free crystal, as calculated but too unsure to count: d₁₅ = −17.8, d₂₄ = 74.6, d₃₁ = 7.0, d₃₂ = −1.5 and d₃₃ = −17.8 pC/N.", "The longitudinal e is largest in size along c, at −2.17 C/m². Of that, −0.17 comes from the electrons with the atoms held, and −2.00 from the atoms' shifts.", "A plate's most nearly longitudinal thickness vibration has a coupling k² of up to 9.3%, with the plate's normal along c. Along it, the static permittivity with the cell held is 35.1, and the stiffness against stretching is 148 GPa. A shear thickness vibration's k² is too unsure to count as a result, since a small error in the forces would change it by more than a quarter.", "In a film that its substrate holds in the plane, the transverse coefficient e₃₁,f, which is the charge on its faces for a stretch in the plane, is up to 2.34 C/m² in size, with the film's normal along c. With that normal, e₃₁,f is +2.34 C/m² for a stretch along (x, y, z) = (1.00, 0.00, 0.00), against +0.05 for one across that. Of the +2.34, −0.05 comes from the electrons with the atoms held, and +2.39 from the atoms' shifts. Its square over the permittivity is too unsure to count as a result, since a small error in the forces would change that by more than a quarter.", "The strain coefficients d are too unsure to count one by one, since together they would change by more than a quarter with C₁₁, C₂₂, … C₆₆ each 1 GPa stiffer and the vibrations stiffer by their likely error. Most of that change comes from the vibrations, the lowest of which is at 30 cm⁻¹. So stiffened, the largest longitudinal d would be 16.9 pC/N, a plate's largest voltage coefficient g would be 54.5 mV m/N and the largest shear coefficient would be 38.9 pC/N. The hydrostatic coefficient, which is the polarisation that an equal pressure on all sides gives, is less sensitive, and is 12.3 pC/N in size. For a field along the polar axis, in whichever sense gives the larger result, the least of the three principal strain coefficients is −7.0 pC/N.", "Those oversensitive figures came out as follows: the shear k² 33.9%, e₃₁,f²/ε 24.8 GPa, the largest longitudinal d 25.2 pC/N, a plate's largest g 92.7 mV m/N and the largest shear coefficient 74.6 pC/N.", "The remaining notes are on the crystal's structure and ground state.", "The crystal lies 9 meV per atom above another structure of this formula, a measured one (COD 2106575) in space group Cmce."]}, "run_times": {"this_property": ["r²SCAN DFPT Γ-point phonons, permittivity and Born charges with their ground state (22 atoms, 80 k-points, further k-points of its own for the field's response): 9.7 min on 4 vCPUs (Intel Xeon 6975P-C).", "r²SCAN single point with Berry-phase polarisation, 7 runs (22 atoms, 245 k-points): 13 to 23 s each on 16 vCPUs (AMD EPYC), summing to 2.1 min.", "Together these used 72 vCPU-minutes."]}}